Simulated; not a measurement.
{"series": "Core levels after adsorption of H on metals with adsorbed O", "what_changes": "the metal, with its usual cover of O", "about": "These values are gathered from the members' own records, and the series may have further members that aren't given here. A pair of members is compared in the methods that have both. The methods disagree on it if two put it in opposite orders, each by more than any stated margin, and it's otherwise too close to tell if one is within that margin. Signs are counted likewise. A percentage is null where the mean size is within the margin. Agreement between methods doesn't show that they're right.", "quantities": [{"quantity": "shift from the substrate's own line, of a surface atom that the species has changed, in eV", "methods_and_checks": ["Plane-wave PAW DFT in VASP 6.6.1, as the difference of total energies with and without a core hole, corrected on a surface for the hole's periodic images. Each functional takes the same structure, which r²SCAN+rVV10 in our DFT code relaxed, mostly from a learned potential's proposal. Each element's binding energies are tied to one measured line, so the functionals' agreement on their size shows little, and it's their changes between members that test them. The runs have a frozen core, and on our test molecules r²SCAN's 2p shifts of Al, Si, P and S were on average 6 to 7% larger than all-electron PySCF's, by up to 0.6 eV, and some metals' were off by as large a share or more. A small shift whose initial- and final-state parts nearly cancel can be off by a larger one. A member with unlike atoms of an element gives the sort that its note names. Unless the quantity names an element, that atom can be of another element from one member to the next, as the one that binds comes first. Outside metals each face has its own zero, its vacuum level, so a change of binding energy between faces includes that of their potentials, and spectra wouldn't show it as it stands. Members can differ in their site and coverage, and their own records have the known errors."], "members": [{"member": "Mo(110), with half a layer of O in threefold hollows (2×1)", "note": "3d5/2 of surface Mo bonded to H, 2 O and 10 Mo", "r²SCAN": 0.43, "RPBE": 0.37, "PBEsol": 0.36}, {"member": "Ru(0001), with a quarter layer of O in hcp hollows (2×2)", "note": "3d5/2 of surface Ru bonded to H, O and 9 Ru", "r²SCAN": 0.08, "RPBE": 0.06, "PBEsol": 0.06}, {"member": "Ir(111), with a quarter layer of O in fcc hollows (2×2)", "note": "4f7/2 of surface Ir bonded to H and 9 Ir", "r²SCAN": -0.41, "RPBE": -0.4, "PBEsol": -0.42}], "agreement": {"margin": 0.1, "all methods": {"on_each_member's_sign": {"agree": 2, "disagree": 0, "too_close_to_tell": 1}, "on_each_pair's_order": {"agree": 3, "disagree": 0}}, "RPBE against r²SCAN": {"on_each_member's_sign": {"agree": 2, "disagree": 0, "too_close_to_tell": 1}, "on_each_pair's_order": {"agree": 3, "disagree": 0}, "mean_difference": -0.0233, "mean_absolute_difference_as_percent_of_the_mean_size": 9.8, "mean_absolute_difference_in_changes_between_members_as_percent_of_their_mean_size": 8.3}, "PBEsol against r²SCAN": {"on_each_member's_sign": {"agree": 2, "disagree": 0, "too_close_to_tell": 1}, "on_each_pair's_order": {"agree": 3, "disagree": 0}, "mean_difference": -0.0333, "mean_absolute_difference_as_percent_of_the_mean_size": 10.9, "mean_absolute_difference_in_changes_between_members_as_percent_of_their_mean_size": 7.1}}}]}